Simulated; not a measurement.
{"formula": "BaSr2GaO4F", "space_group": "I4/mcm", "property": "band gap", "method": {"name": "HSE06, without phonons or spin–orbit coupling, but for the values that name the coupling", "program": "dft"}, "notes": ["Coordinates of k are in the reciprocal axes of the conventional cell."], "structure": {"cell": {"a": 6.904, "c": 11.424}, "sites": [["Ba", "4a", 0, 0, 0.25], ["Sr", "8h", 0.1676, 0.6676, 0], ["Ga", "4b", 0, 0.5, 0.25], ["O", "16l", 0.1432, 0.6432, 0.3576], ["F", "4c", 0, 0, 0]], "relaxed_in": "r²SCAN", "starting_structure": "a calculated one from the Materials Cloud three-dimensional crystals database, as copied in the data set Massive Atomic Diversity"}, "values": {"band_gap_eV": 5.74, "gap_type": "indirect", "valence_top_at": "zone-boundary point k = (0.5, 0.5, 0)", "conduction_bottom_at": "Γ", "least_direct_gap_eV": 5.86, "least_direct_gap_at": "Γ", "band_gap_with_spin_orbit_eV": 5.75}, "ground_state": {"method": "r²SCAN", "program": "dft", "energy_above_hull_meV_per_atom": 0, "band_gap_eV": 4.78, "magnetic_order": "none"}, "notes_on_the_results": {"notes": ["The gap with spin–orbit coupling is HSE06's, plus the 0.01 eV that the coupling adds to the gap in r²SCAN on this structure."], "on_the_method": {"known_error": "In our tests on crystals other than halides to which it gave 4 to 6 eV, HSE06 missed 14 measured band gaps by 0.4 eV on average, nearly always too narrow, and 28 edges of absorption by as much, either way."}}, "run_times": {"this_property": ["HSE06 single point with band energies (18 atoms, 3×3×3 k-mesh, bands at 1 k-point): 44 s on 16 vCPUs (Intel Xeon).", "r²SCAN+SOC single point with band energies (18 atoms, 32 k-points, with a search for the band edges): 83 s on 16 vCPUs (AMD EPYC).", "Together these used 34 vCPU-minutes.", "Of these, the runs added for a study of the band edges with spin–orbit coupling used 22 vCPU-minutes."]}}